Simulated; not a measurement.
{"step": "NiCl2* + Zn* → NiCl* + ZnCl*", "face": "Ni(111)", "about": "Part of a network of reactions for the thermal atomic layer deposition of Ni on itself. The slab was cut from the crystal at rev-vdW-DF2's lattice (a = 3.497 Å), and is 6.1 Å thick, with its lowest 50% of atoms held. It's a magnet in rev-vdW-DF2, with up to 0.7 μB on an atom, and the learned potentials that proposed its structures take no spin. In rev-vdW-DF2's tests of this slab with Cl, CO and an adatom, a finer k-mesh than the energies' moved an energy of adsorption by up to 0.01 eV (0.8%), a wider cell (where the site was the same) by 0.007 eV (0.4%), and more held layers by 0.01 eV (0.6%), where the percentages are of those energies' mean size. r²SCAN+rVV10 makes the clean slab a stronger magnet than rev-vdW-DF2 does (0.81 μB an atom against 0.65), and can stand apart on it: counted from CH₄ and H₂, it puts a C atom 0.48 eV higher, against at most 0.13 on the pure metals without spin.", "method": "Plane-wave PAW DFT in our DFT code. rev-vdW-DF2 made the structures and vibrations, from starts that learned potentials proposed, and r²SCAN+rVV10, optB88-vdW and RPBE are single points on those structures. optB88-vdW is close kin to rev-vdW-DF2, so their agreement shows little, and RPBE has no dispersion, so it binds large fragments too weakly. A star marks what is adsorbed. Each fragment is alone in its cell on a clean face, where a film that grows is crowded and rough. Energies are electronic, with no zero-point energy unless they say so. The slab is Ni64, with its lowest 32 atoms held, in a cell of 0.85 nm² by 22.5 Å, with a dipole correction. Its k-mesh is 2×2 shifted for structures and 3×3 shifted for energies, which are extrapolated from a Gaussian smearing of 0.2 eV. Each energy had a search for lower electronic states. rev-vdW-DF2's also tested for a magnet, and the other methods have spin only where it found one. Wavenumbers are with the slab held still, so by the reduced mass the stretch of a bond to one of its atoms is too low, by up to about half where that atom is much the lighter. Reactants and products are each at their lowest found, and apart, from runs that aren't among those timed here. For a metal complex that any cycle doses, a whole silane, H2, O2, O3 and N2O, that is only among the forms in which it lands from the gas. Atoms count as bonded within 1.22 times the sum of their covalent radii plus 0.1 Å, and hollows of different stacking aren't told apart.", "search": "The learned potential PET-MAD began 18 scans and 40 guesses with the bonds half made, and refined the lowest, which it also tried at 24 other places. Another learned potential climbed from 32 copies of the lowest tops. DFT tried 3 of the lowest paths, and a lower one may exist. Moves between sites and conformers are taken to be faster than the step. One calculator jumped between all these structures, which is the likely cause of any warning on its trajectory's energy.", "known_errors": ["Against 15 barriers of small molecules on Ru, Rh, Ir and NiAl, derived from measurements (three are those of functionals that match molecular beams, one of them RPBE), the mean absolute error was 0.41 eV (46% of the mean size) in rev-vdW-DF2, 0.50 (55%) in r²SCAN+rVV10, 0.35 (39%) in optB88-vdW and 0.16 (18%) in RPBE. On average rev-vdW-DF2 put the 7 from the gas 0.56 eV (77%) too low, the 5 splittings on the surface 0.29 eV (31%) too low and the 3 recombinations 0.28 eV (22%) too high. In rev-vdW-DF2, 29 differences between them of over 0.2 eV (0.87 on average) were 58% off, and 86% had the right sign. So rev-vdW-DF2 missed our pass mark (0.2 eV and 25%, with differences under 50% off and 85% right in sign). RPBE met it. Trends between faces are barely tested. No measured case had a halogen, a precursor or a large ligand, or was on Mo or a silicide.", "In all 26 whole reactions that were checked against tabulated enthalpies (of metal halides, carbonyls and RuO₄), all four methods put the way from the gaseous precursor to the film too far uphill, by a mean 1.6 to 1.9 eV a molecule (47% to 57% of the mean size). Their spread doesn't show this error, and how it's shared among the steps is unknown.", "A random 162 steps were searched again on PET-MAD alone, about three times as hard and from another seed. In rev-vdW-DF2 its top was over 0.1 eV lower (about 14% of a typical barrier) in 24, and that much higher in 11. Only 10 of the lower ones were converged saddles that lead to the products, and those were at most 0.5 eV lower.", "As a test of the program alone, VASP made r²SCAN+rVV10 single points on the same structures for 1099 steps of smaller fragments without spin. Its barriers differed from our DFT code's by a mean 0.004 eV (0.6% of their mean size), and by at most 0.03."], "outcome": "The top is a saddle that was converged on DFT's forces, with a negative curvature along its mode. DFT relaxations from its two sides gave the structures before and after it. Those could stop at 0.05 eV/Å, so either may be a shelf and no true minimum.", "top_above_the_reactants_eV": {"r²SCAN+rVV10": 0.45, "optB88-vdW": 0.47, "RPBE": 0.41}, "reaction_energy_eV": {"rev-vdW-DF2": 0.37, "r²SCAN+rVV10": 0.32, "optB88-vdW": 0.33, "RPBE": -0.14, "range": "0.51 eV, 176% of their mean size (0.05 eV without RPBE)", "signs": "differ, but only by RPBE's"}, "rates": {"about": "By transition-state theory, at kT/h over the highest in free energy of the top and the two sides, with no tunnelling, diffusion or count of equivalent paths. Where two fragments meet, a constant is per site, and is to be multiplied by both coverages. The adsorbate's atoms vibrate harmonically on a rigid slab, with imaginary modes and those under 50 cm⁻¹ raised to that, which understates the entropy of what is loosely bound.", "°C": [200, 300, 400], "forward": {"rev-vdW-DF2_zero_point_change_to_the_top_eV": -0.02, "rev-vdW-DF2_prefactor_over_the_top_at_300_°C_per_s": "5.8e+12", "log10_rate_constant_per_s": {"rev-vdW-DF2": [7.2, 8.2, 8.9], "r²SCAN+rVV10": [8.1, 8.9, 9.5], "optB88-vdW": [7.9, 8.8, 9.4], "RPBE": [8.5, 9.3, 9.8], "range": [1.3, 1.1, 0.9], "range_without_RPBE": [0.9, 0.7, 0.6]}}, "backward": {"rev-vdW-DF2_zero_point_change_to_the_top_eV": -0.01, "rev-vdW-DF2_prefactor_over_the_top_at_300_°C_per_s": "1.5e+12", "log10_rate_constant_per_s": {"rev-vdW-DF2": [10.6, 10.9, 11.1], "r²SCAN+rVV10": [10.9, 11.2, 11.3], "optB88-vdW": [10.8, 11.0, 11.2], "RPBE": [6.4, 7.5, 8.2], "range": [4.5, 3.7, 3.1], "range_without_RPBE": [0.3, 0.3, 0.2]}}}, "in_rev-vdW-DF2": {"apart": {"NiCl2*": "Ni to 3 Ni; Cl to 2 Ni; Cl to 1 Ni", "Zn*": "Zn to 3 Ni", "NiCl*": "Ni to 3 Ni; Cl to 1 Ni", "ZnCl*": "Zn to 3 Ni"}, "along_the_path": {"before": {"eV_against_the_top_on_the_structures_mesh": -0.48, "parting_Ni1–Cl2_Å": 2.13, "forming_Cl2–Zn4_Å": 3.45, "bonded": "Ni to 3 Ni; Cl to 1 Ni; Cl to 2 Ni; Zn to 3 Ni"}, "top": {"eV_against_the_top_on_the_structures_mesh": 0.0, "parting_Ni1–Cl2_Å": 3.01, "forming_Cl2–Zn4_Å": 2.46, "bonded": "Ni to 3 Ni; Cl to 1 Ni (×2); Zn to 3 Ni"}, "after": {"eV_against_the_top_on_the_structures_mesh": 0.0, "parting_Ni1–Cl2_Å": 3.41, "forming_Cl2–Zn4_Å": 2.38, "bonded": "Ni to 3 Ni; Cl to 1 Ni (×2); Zn to 3 Ni"}}, "at_the_top": {"bonds_to_the_slab_Å": {"Ni1–Ni(s)": [2.26, 2.33, 2.42], "Cl2–Ni(s)": [2.32], "Cl3–Ni(s)": [2.33], "Zn4–Ni(s)": [2.38, 2.41, 2.58]}, "own_bonds_Å": {"Ni1–Cl3": 2.18, "Cl2–Zn4": 2.46}, "bader_charge_e": -0.26, "bader_charges_e": {"Ni1": 0.32, "Cl3": -0.49, "Zn4": 0.45}, "work_function_eV": {"clean": 5.33, "with_it": 5.15}, "d_band_centre_of_the_bonded_atoms_when_clean_eV": -1.46, "moment_of_the_cell_μB": {"clean": 41.45, "with_it": 41.86}, "largest_move_of_a_slab_atom_Å": 0.18, "wavenumbers_cm-1": "43i 47 48 58 82 87 104 154 167 197 205 277", "structure_Å": "Ni1 0.00 0.00 1.79; Cl2 -0.22 2.93 2.49; Cl3 1.74 -1.14 2.45; Zn4 -0.20 5.32 1.95; Ni(s) -0.27 -1.45 -0.01; Ni(s) -1.49 0.71 0.02; Ni(s) 1.03 0.76 -0.07; Ni(s) -0.24 2.85 0.17; Ni(s) 2.21 -1.42 0.18; Ni(s) -0.23 7.11 0.08; Ni(s) 1.04 5.00 -0.06; Ni(s) -1.51 5.00 -0.05"}}, "run_times": ["a search for a fragment's poses with the learned potential PET-MAD (67 atoms): 439 s on 16 vCPUs (AMD EPYC).", "a search for a step's saddles with the learned potential PET-MAD (68 atoms): 984 s on 16 vCPUs (Intel Xeon).", "rev-vdW-DF2 search for a saddle and its ends in our DFT code, with the learned potential PET-MAD choosing the steps, 2 runs (68 atoms): 559 to 827 s each on 16 vCPUs (AMD EPYC, Intel Xeon).", "rev-vdW-DF2 relaxation of a slab in our DFT code (64 atoms): 78 s on 16 vCPUs (AMD EPYC).", "rev-vdW-DF2 single point on a slab in our DFT code, with a search for lower electronic states, 3 runs (64 to 68 atoms): 145 to 296 s each on 16 vCPUs (AMD EPYC, Intel Xeon).", "r²SCAN+rVV10 single point on a slab in our DFT code, with a search for lower electronic states, 2 runs (64 to 68 atoms): 550 to 845 s each on 16 vCPUs (Intel Xeon).", "optB88-vdW single point on a slab in our DFT code, with a search for lower electronic states, 2 runs (64 to 68 atoms): 158 to 345 s each on 16 vCPUs (AMD EPYC, Intel Xeon).", "RPBE single point on a slab in our DFT code, with a search for lower electronic states, 2 runs (64 to 68 atoms): 187 to 316 s each on 16 vCPUs (Intel Xeon).", "searches for saddles and their ends with a learned potential, and not DFT (68 atoms): 12 s on one shared H100.", "rev-vdW-DF2 force constants of an adsorbate by finite differences in our DFT code (68 atoms): 1,688 s on 16 vCPUs (Intel Xeon)."]}